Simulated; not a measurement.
{"step": "RhCl(PF3)2* + Si* → Rh(PF3)2* + SiCl*", "covered_by": "Si*, 16 in the cell, or 10.2 a nm²", "face": "Rh(111)", "about": "Part of a network of reactions for the thermal atomic layer deposition of Rh on itself. The slab was cut from the crystal at rev-vdW-DF2's lattice (a = 3.811 Å), and is 6.6 Å thick, with its lowest 50% of atoms held. In rev-vdW-DF2's tests of this slab with Cl, CO and an adatom, a finer k-mesh than the energies' moved an energy of adsorption by up to 0.01 eV (0.6%), a wider cell (where the site was the same) by 0.04 eV (2.1%), and more held layers by 0.06 eV (3.0%), where the percentages are of those energies' mean size. The clean slab has no moment in rev-vdW-DF2, but r²SCAN+rVV10 has a magnetic state that is 3 meV an atom lower, which isn't used.", "method": "Plane-wave PAW DFT in our DFT code. rev-vdW-DF2 made the structures and vibrations, from starts that learned potentials proposed, and r²SCAN+rVV10, optB88-vdW and RPBE are single points on those structures. optB88-vdW is close kin to rev-vdW-DF2, so their agreement shows little. RPBE has no dispersion, so it binds large fragments too weakly, to the slab and to each other. A star marks what is adsorbed. Energies are electronic, with no zero-point energy unless they say so. PET-MAD ran with D3 dispersion. The slab is Rh100, with its lowest 50 atoms held, in a cell of 1.57 nm² by 27.5 Å, with a dipole correction. Its k-mesh is 2×2 shifted for structures and 3×3 for energies, which are extrapolated from a Gaussian smearing of 0.2 eV. Each energy had a search for lower electronic states. rev-vdW-DF2's also tested for a magnet, and the other methods have spin only where it found one. In a bond or a structure the slab's atoms are marked (s) and the layer's (l), and z is from the slab's highest atom under the layer alone. Atoms count as bonded within 1.22 times the sum of their covalent radii plus 0.1 Å, and hollows of different stacking aren't told apart. Wavenumbers are with the slab held still, so by the reduced mass the stretch of a bond to one of its atoms is too low, by up to about half where that atom is much the lighter. The layer is held still too, so the stretch of a heavy atom's bond to one of its light atoms can be several times too low. The layer serves as the surface. Its atoms stay near their places in the lowest arrangement found in which all touch the slab, and none of the slab's moves by over about 1.8 Å. Each energy is taken against that layer alone. Whatever the equation names is added to the whole layer. Whether such a layer would form, or last at a process's temperature, isn't tested here. Each reactant and product is at its lowest found, in a cell of its own with the whole layer.", "the_layer_alone_in_rev-vdW-DF2": {"copies_by_their_bonds": {"Si to 3 Rh": 16}, "contacts_of_bonding_length_between_copies": {"Si–Si": 19}}, "search": "The learned potential PET-MAD began 18 scans and 40 guesses with the bonds half made, and refined the lowest. DFT tried 1 of its lowest paths, and a lower one may exist. Moves between sites are taken to be faster than the step.", "known_errors": ["Against 15 barriers of small molecules on Ru, Rh, Ir and NiAl, derived from measurements (three are those of functionals that match molecular beams, one of them RPBE), the mean absolute error was 0.41 eV (46% of the mean size) in rev-vdW-DF2, 0.50 (55%) in r²SCAN+rVV10, 0.35 (39%) in optB88-vdW and 0.16 (18%) in RPBE. On average rev-vdW-DF2 put the 7 from the gas 0.56 eV (77%) too low, the 5 splittings on the surface 0.29 eV (31%) too low and the 3 recombinations 0.28 eV (22%) too high. In rev-vdW-DF2, 29 differences between them of over 0.2 eV (0.87 on average) were 58% off, and 86% had the right sign. So rev-vdW-DF2 missed our pass mark (0.2 eV and 25%, with differences under 50% off and 85% right in sign). RPBE met it. Trends between faces are barely tested. No measured case had a halogen, a precursor or a large ligand, or was on Mo or a silicide.", "In all 26 whole reactions that were checked against tabulated enthalpies (of metal halides, carbonyls and RuO₄), all four methods put the way from the gaseous precursor to the film too far uphill, by a mean 1.6 to 1.9 eV a molecule (47% to 57% of the mean size). Their spread doesn't show this error, and how it's shared among the steps is unknown.", "That check is of clean faces. Among spectators only two values were checked, water's binding among O on Ru and CO's barrier to burning among O on Rh (with 0.44 of a layer, against the measured 0.5), and the mean absolute error was 0.18 eV (20% of the mean size) in rev-vdW-DF2, 0.33 (37%) in r²SCAN+rVV10, 0.18 (21%) in optB88-vdW and 0.27 (30%) in RPBE. These are too few for a pass.", "A lower arrangement may exist. A fragment that is no step's reactant has seldom had such a start.", "Of 161 random states and tops on covered faces, a search twice as long from another seed found one lower by over 0.1 eV for 29 (18%), by 1.12 eV at most, and only a higher one for 25. It found one for 1 of the 2 that had none.", "In 14 random cases with no spin in the narrower cells, VASP's r²SCAN+rVV10 gave the saddles' heights over their two ends within 0.008 eV of this program's on average (1.0% of their mean size), and 0.04 eV at worst."], "outcome": "The top is a saddle that was converged on DFT's forces, with a negative curvature along its mode. DFT relaxations from its two sides gave the structures before and after it. Those could stop at 0.05 eV/Å, so either may be a shelf and no true minimum.", "top_above_the_reactants_eV": {"covered": {"rev-vdW-DF2": 0.44, "r²SCAN+rVV10": 0.61, "optB88-vdW": 0.47, "RPBE": 0.54, "range": "0.17 eV, 33% of their mean size (0.17 eV without RPBE)"}}, "rise_of_the_top_from_the_clean_face_eV": {"rev-vdW-DF2": 0.45, "r²SCAN+rVV10": 0.66, "optB88-vdW": 0.59, "RPBE": -0.15, "range": "0.81 eV, 175% of their mean size (0.21 eV without RPBE)", "signs": "differ, but only by RPBE's"}, "rates": {"about": "By transition-state theory, at kT/h over the highest in free energy of the top and the two sides, with no tunnelling, diffusion or count of equivalent paths. Where two fragments meet, a constant is per site, and is to be multiplied by both coverages. The adsorbate's atoms vibrate harmonically on a rigid slab, with imaginary modes and those under 50 cm⁻¹ raised to that, which understates the entropy of what is loosely bound. They leave out the layer's own vibrations and the entropy of its arrangements. The products apart have no energy here, so no rise to them is counted.", "°C": [200, 300, 400], "forward": {"rev-vdW-DF2_zero_point_change_to_the_top_eV": -0.01, "rev-vdW-DF2_prefactor_over_the_top_at_300_°C_per_s": "4.4e+12", "log10_rate_constant_per_s": {"rev-vdW-DF2": [8.0, 8.8, 9.4], "r²SCAN+rVV10": [6.3, 7.4, 8.2], "optB88-vdW": [7.8, 8.6, 9.3], "RPBE": [7.0, 8.0, 8.7], "range": [1.7, 1.4, 1.2], "range_without_RPBE": [1.7, 1.4, 1.2]}}}, "in_rev-vdW-DF2": {"apart": {"RhCl(PF3)2*": "Rh to 3 Si; Cl to 1 Si", "Si*": "Si to 3 Rh and 3 Si"}, "along_the_path": {"before": {"eV_against_the_top_on_the_structures_mesh": -0.04, "parting_Rh1–Cl2_Å": 2.66, "forming_Cl2–Si11_Å": 2.99, "bonded": "Rh to 3 Si; Cl to 1 Si; Si to 3 Rh and 3 Si"}, "top": {"eV_against_the_top_on_the_structures_mesh": 0.0, "parting_Rh1–Cl2_Å": 3.02, "forming_Cl2–Si11_Å": 2.6, "bonded": "Rh to 3 Si; Cl to 1 Si; Si to 3 Rh and 2 Si"}, "after": {"eV_against_the_top_on_the_structures_mesh": -0.82, "parting_Rh1–Cl2_Å": 4.4, "forming_Cl2–Si11_Å": 2.07, "bonded": "Rh to 3 Si; Si to 3 Rh"}}, "at_the_top": {"bonds_to_the_slab_Å": {"Rh1–Si(l)": [2.34, 2.4, 2.45], "Cl2–Si(l)": [2.38], "Si11–Rh(s)": [2.35, 2.38, 2.46], "Si11–Si(l)": [2.56, 2.91]}, "own_bonds_Å": {"Rh1–P4": 2.26, "F3–P4": 1.58, "P4–F5": 1.58, "P4–F6": 1.58, "Rh1–P8": 2.26, "F7–P8": 1.58, "P8–F9": 1.58, "P8–F10": 1.58, "Cl2–Si11": 2.6}, "bader_charge_e": -0.39, "bader_charges_e": {"Rh1": -0.55, "Cl2": -0.61, "F3": -0.79, "P4": 2.42, "F5": -0.79, "F6": -0.81, "F7": -0.79, "P8": 2.4, "F9": -0.81, "F10": -0.8, "Si11": 0.72}, "work_function_eV": {"the_layer_alone": 5.13, "with_it": 5.11}, "wavenumbers_cm-1": "77i 25 33 38 42 43 57 67 81 101 131 154 163 170 181 187 213 229 240 248 296 337 339 343 353 468 477 793 814 820 826 838 844", "structure_Å": "Rh1 0.00 0.00 3.56; Cl2 -2.99 -0.31 3.74; F3 -0.81 -1.85 6.19; P4 -0.02 -1.86 4.83; F5 1.36 -2.41 5.38; F6 -0.58 -3.22 4.25; F7 0.90 1.31 6.48; P8 1.29 1.23 4.95; F9 1.54 2.77 4.71; F10 2.79 0.78 5.12; Si11 -4.73 -0.69 1.84; Si(l) -0.30 1.52 1.72; Si(l) 1.13 -0.88 1.71; Si(l) -1.60 -0.72 1.85; Rh(s) -5.80 -1.69 -0.04; Rh(s) -3.09 -1.67 0.30; Rh(s) -4.42 0.70 -0.03; Si(l) -7.30 -0.73 1.83; Si(l) -5.74 -3.42 1.78"}}, "notes": ["The equation's Si* is a further atom on the whole layer, which is often bound more weakly than the layer's own, and its coverage isn't the layer's. Handing the same piece to the layer's own atoms is another step, the plain splitting.", "Some of the clean face's values are from a cell of another width."], "doubts": ["Some of these results are doubtful; see the notes after them."], "notes_on_the_results": {"doubts": ["In rev-vdW-DF2 1 of 4 starts of RhCl(PF3)2* didn't stay as they were. The lowest of those became Rh(PF3)2* + Cl*, 0.03 eV above the given state, which may be short-lived.", "On PET-MAD 63 of 112 starts of RhCl(PF3)2* broke up, so it may split as it lands. Its state is only the lowest that stayed whole.", "Si* moves an atom of the slab or the layer by 1.25 Å, so it doesn't simply lie on the face as that was cut.", "In rev-vdW-DF2 1 of 4 starts of Si* didn't stay as they were. The lowest of those moved an atom of the surface by 1.6 Å, 0.05 eV below the given state, which may be short-lived.", "On the clean face, past the top the new bond has formed, but the products are still joined. DFT didn't follow the rest of the way, so the barrier may be too low."]}, "run_times": ["a search for a fragment's layers with the learned potential PET-MAD (133 atoms): 6,800 s on 16 vCPUs (Intel Xeon).", "anneals by molecular dynamics, and relaxations with a learned potential, and not DFT (116 atoms): 136 s on one shared H100.", "relaxations with a learned potential, and not DFT (116 atoms): 2 s on one shared H100.", "rev-vdW-DF2 relaxation of a slab in our DFT code, 4 runs (116 atoms): 105 to 143 s each on 16 vCPUs (AMD EPYC, Intel Xeon).", "rev-vdW-DF2 single point on a slab in our DFT code, with a search for lower electronic states, 4 runs (116 to 127 atoms): 72 to 1,925 s each on 16 vCPUs (AMD EPYC, Intel Xeon).", "a search for a fragment's poses with the learned potential PET-MAD (126 atoms): 2,469 s on 16 vCPUs (AMD EPYC).", "a search for a step's saddles with the learned potential PET-MAD, 2 runs (127 atoms): 3,694 to 4,243 s each on 16 vCPUs (AMD EPYC).", "rev-vdW-DF2 search for a saddle and its ends in our DFT code, with the learned potential PET-MAD choosing the steps (127 atoms): 4,012 s on 16 vCPUs (Intel Xeon).", "r²SCAN+rVV10 single point on a slab in our DFT code, with a search for lower electronic states, 2 runs (116 to 127 atoms): 492 to 1,183 s each on 16 vCPUs (AMD EPYC, Intel Xeon).", "optB88-vdW single point on a slab in our DFT code, with a search for lower electronic states, 2 runs (116 to 127 atoms): 141 to 205 s each on 16 vCPUs (Intel Xeon).", "RPBE single point on a slab in our DFT code, with a search for lower electronic states, 2 runs (116 to 127 atoms): 112 to 378 s each on 16 vCPUs (AMD EPYC, Intel Xeon).", "rev-vdW-DF2 force constants of an adsorbate by finite differences in our DFT code, 2 runs (127 atoms): 2,186 to 2,814 s each on 16 vCPUs (AMD EPYC, Intel Xeon)."]}